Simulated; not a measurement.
{"step": "Hf(NH)Br3* → HfNBr3* + H*", "face": "HfN(100)", "about": "Part of a network of reactions for the thermal atomic layer deposition of HfN on itself. The slab was cut from the crystal at rev-vdW-DF2's lattice (a = 4.529 Å), and is 6.9 Å thick, with its lowest 50% of atoms held and Hf and N outermost. In rev-vdW-DF2 it had the lowest surface energy of 6 endings with the film's own formula, of 6 low-index faces that aren't polar, each in its smallest cell. In rev-vdW-DF2's tests of this slab with Cl, CO and an adatom, a finer k-mesh than the energies' moved an energy of adsorption by up to 0.02 eV (1.1%), a wider cell (where the site was the same) by 0.01 eV (0.6%), and more held layers by 0.07 eV (3.0%), where the percentages are of those energies' mean size. Its low work function can bring the program's warning of density in the vacuum, but 7.5 Å more vacuum moved the energies of NH₃, NH₂ and Br by at most 0.001 eV (0.1% of their binding). Vibrations are taken on a rigid slab, so by the reduced mass the stretch of a bond to one of its N, other than H's, can be a quarter or more too low.", "method": "Plane-wave PAW DFT in our DFT code. rev-vdW-DF2 made the structures and vibrations, from starts that learned potentials proposed, and r²SCAN+rVV10, optB88-vdW and RPBE are single points on those structures. optB88-vdW is close kin to rev-vdW-DF2, so their agreement shows little, and RPBE has no dispersion, so it binds large fragments too weakly. A star marks what is adsorbed. Each fragment is alone in its cell on a clean face, where a film that grows is crowded and rough. Energies are electronic, with no zero-point energy unless they say so. The slab is Hf40N40, with its lowest 40 atoms held, in a cell of 1.03 nm² by 25 Å, with a dipole correction. Its k-mesh is 2×2 shifted for structures and 3×3 for energies, which are extrapolated from a Gaussian smearing of 0.2 eV. Each energy had a search for lower electronic states. rev-vdW-DF2's also tested for a magnet, and the other methods have spin only where it found one. Wavenumbers are with the slab held still, so by the reduced mass the stretch of a bond to one of its atoms is too low, by up to about half where that atom is much the lighter. Reactants and products are each at their lowest found, and apart, from runs that aren't among those timed here. Atoms count as bonded within 1.22 times the sum of their covalent radii plus 0.1 Å, and hollows of different stacking aren't told apart.", "search": "The learned potential PET-MAD began 18 scans and 40 guesses with the bonds half made, and refined the lowest, which it also tried at 24 other places. Another learned potential climbed from 32 copies of the lowest tops. DFT tried 2 of the lowest paths, and a lower one may exist. Moves between sites and conformers are taken to be faster than the step. One calculator jumped between all these structures, which is the likely cause of any warning on its trajectory's energy.", "known_errors": ["Against 15 barriers of small molecules on Ru, Rh, Ir and NiAl, derived from measurements (three are those of functionals that match molecular beams, one of them RPBE), the mean absolute error was 0.41 eV (46% of the mean size) in rev-vdW-DF2, 0.50 (55%) in r²SCAN+rVV10, 0.35 (39%) in optB88-vdW and 0.16 (18%) in RPBE. On average rev-vdW-DF2 put the 7 from the gas 0.56 eV (77%) too low, the 5 splittings on the surface 0.29 eV (31%) too low and the 3 recombinations 0.28 eV (22%) too high. In rev-vdW-DF2, 29 differences between them of over 0.2 eV (0.87 on average) were 58% off, and 86% had the right sign. So rev-vdW-DF2 missed our pass mark (0.2 eV and 25%, with differences under 50% off and 85% right in sign). RPBE met it. Trends between faces are barely tested. No measured case had a halogen, a precursor or a large ligand, or was on Mo or a silicide.", "In all 26 whole reactions that were checked against tabulated enthalpies (of metal halides, carbonyls and RuO₄), all four methods put the way from the gaseous precursor to the film too far uphill, by a mean 1.6 to 1.9 eV a molecule (47% to 57% of the mean size). Their spread doesn't show this error, and how it's shared among the steps is unknown.", "A random 162 steps were searched again on PET-MAD alone, about three times as hard and from another seed. In rev-vdW-DF2 its top was over 0.1 eV lower (about 14% of a typical barrier) in 24, and that much higher in 11. Only 10 of the lower ones were converged saddles that lead to the products, and those were at most 0.5 eV lower.", "As a test of the program alone, VASP made r²SCAN+rVV10 single points on the same structures for 1099 steps of smaller fragments without spin. Its barriers differed from our DFT code's by a mean 0.004 eV (0.6% of their mean size), and by at most 0.03."], "outcome": "The top is a saddle that was converged on DFT's forces, with a negative curvature along its mode. DFT relaxations from its two sides gave the structures before and after it. Those could stop at 0.05 eV/Å, so either may be a shelf and no true minimum.", "top_above_the_reactants_eV": {"rev-vdW-DF2": 1.8, "r²SCAN+rVV10": 1.81, "optB88-vdW": 1.78, "RPBE": 1.85, "range": "0.07 eV, 4% of their mean size (0.03 eV without RPBE)"}, "reaction_energy_eV": {"rev-vdW-DF2": 0.39, "r²SCAN+rVV10": 0.14, "optB88-vdW": 0.23, "RPBE": 0.24, "range": "0.25 eV, 100% of their mean size (0.25 eV without RPBE)", "signs": "agree"}, "rates": {"about": "By transition-state theory, at kT/h over the highest in free energy of the top and the two sides, with no tunnelling, diffusion or count of equivalent paths. Where two fragments meet, a constant is per site, and is to be multiplied by both coverages. The adsorbate's atoms vibrate harmonically on a rigid slab, with imaginary modes and those under 50 cm⁻¹ raised to that, which understates the entropy of what is loosely bound.", "°C": [200, 300, 400], "forward": {"rev-vdW-DF2_zero_point_change_to_the_top_eV": -0.14, "rev-vdW-DF2_prefactor_over_the_top_at_300_°C_per_s": "4.8e+12", "log10_rate_constant_per_s": {"rev-vdW-DF2": [-5.0, -1.9, 0.3], "r²SCAN+rVV10": [-5.2, -2.0, 0.2], "optB88-vdW": [-4.8, -1.7, 0.4], "RPBE": [-5.6, -2.4, -0.1], "range": [0.8, 0.7, 0.5], "range_without_RPBE": [0.4, 0.3, 0.2]}}, "backward": {"rev-vdW-DF2_zero_point_change_to_the_top_eV": -0.03, "rev-vdW-DF2_prefactor_over_the_top_at_300_°C_per_s": "6.2e+12", "log10_rate_constant_per_s": {"rev-vdW-DF2": [-2.0, 0.6, 2.5], "r²SCAN+rVV10": [-4.7, -1.6, 0.6], "optB88-vdW": [-3.4, -0.5, 1.5], "RPBE": [-4.1, -1.1, 1.0], "range": [2.7, 2.2, 1.9], "range_without_RPBE": [2.7, 2.2, 1.9]}}}, "in_rev-vdW-DF2": {"apart": {"Hf(NH)Br3*": "Hf to 4 Hf and 1 N; Br to 1 Hf (×3); N to 1 Hf", "HfNBr3*": "Hf to 4 Hf and 1 N; Br to 1 Hf (×3); N to 1 Hf", "H*": "H to 1 Hf"}, "along_the_path": {"before": {"eV_against_the_top_on_the_structures_mesh": -1.76, "parting_N5–H6_Å": 1.02, "bonded": "Hf to 4 Hf and 1 N; Br to 1 Hf (×3); N to 1 Hf"}, "top": {"eV_against_the_top_on_the_structures_mesh": 0.0, "parting_N5–H6_Å": 1.55, "bonded": "Hf to 4 Hf and 1 N; Br to 1 Hf (×3); N to 1 Hf; H to 1 Hf"}, "after": {"eV_against_the_top_on_the_structures_mesh": -1.18, "parting_N5–H6_Å": 3.63, "bonded": "Hf to 4 Hf and 1 N; Br to 1 Hf (×3); N to 1 Hf; H to 1 Hf"}}, "at_the_top": {"bonds_to_the_slab_Å": {"Hf1–N(s)": [2.13], "Hf1–Hf(s)": [3.0, 3.22, 3.29, 3.41], "Br2–Hf(s)": [2.76], "Br3–Hf(s)": [2.77], "Br4–Hf(s)": [2.76], "N5–Hf(s)": [2.01], "H6–Hf(s)": [2.01]}, "own_bonds_Å": {"Hf1–Br2": 2.84, "Hf1–Br3": 2.67, "Hf1–Br4": 2.68, "Hf1–N5": 1.94}, "bader_charge_e": -1.48, "bader_charges_e": {"Hf1": 1.95, "Br2": -0.69, "Br3": -0.65, "Br4": -0.65, "N5": -1.29, "H6": -0.15}, "work_function_eV": {"clean": 2.87, "with_it": 4.05}, "d_band_centre_of_the_bonded_atoms_when_clean_eV": 1.44, "largest_move_of_a_slab_atom_Å": 0.37, "wavenumbers_cm-1": "1374i 45 58 59 80 97 107 118 124 141 153 185 191 263 567 656 818 1192", "structure_Å": "Hf1 0.00 0.00 2.23; Br2 -1.30 -2.48 2.71; Br3 2.26 -1.33 2.70; Br4 -2.42 1.04 2.72; N5 0.86 1.73 2.19; H6 2.26 2.24 1.72; Hf(s) -2.22 0.89 -0.03; Hf(s) 0.98 1.98 0.20; Hf(s) 1.94 -1.20 -0.05; Hf(s) -1.21 -2.24 -0.03; N(s) -0.14 -0.15 0.11"}}, "run_times": ["a search for a fragment's poses with the learned potential PET-MAD (86 atoms): 477 s on 16 vCPUs (AMD EPYC).", "a search for a step's saddles with the learned potential PET-MAD (86 atoms): 741 s on 16 vCPUs (Intel Xeon).", "rev-vdW-DF2 search for a saddle and its ends in our DFT code, with the learned potential PET-MAD choosing the steps (86 atoms): 684 s on 16 vCPUs (AMD EPYC).", "rev-vdW-DF2 relaxation of a slab in our DFT code (80 atoms): 41 s on 16 vCPUs (AMD EPYC).", "rev-vdW-DF2 single point on a slab in our DFT code, with a search for lower electronic states, 3 runs (80 to 86 atoms): 50 to 641 s each on 16 vCPUs (AMD EPYC, Intel Xeon).", "r²SCAN+rVV10 single point on a slab in our DFT code, with a search for lower electronic states, 2 runs (80 to 86 atoms): 185 to 222 s each on 16 vCPUs (AMD EPYC, Intel Xeon).", "optB88-vdW single point on a slab in our DFT code, with a search for lower electronic states, 2 runs (80 to 86 atoms): 68 to 152 s each on 16 vCPUs (AMD EPYC, Intel Xeon).", "RPBE single point on a slab in our DFT code, with a search for lower electronic states, 2 runs (80 to 86 atoms): 59 to 60 s each on 16 vCPUs (AMD EPYC).", "searches for saddles and their ends with a learned potential, and not DFT (86 atoms): 17 s on one shared H100.", "rev-vdW-DF2 force constants of an adsorbate by finite differences in our DFT code (86 atoms): 677 s on 16 vCPUs (AMD EPYC)."]}